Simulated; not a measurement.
{"formula": "NbCoNiRh", "space_group": "Pmmm", "property": "relaxed structure and formation energy", "method": {"name": "r²SCAN", "program": "dft", "known_error": "On magnetic metals in our tests, it missed measured formation enthalpies by 0.08 eV per atom and volumes by 2% on average. Its competing phases and elements may have used any of our builds. Put on one zero, their energies agreed within 0.13 meV per atom in nine of ten, but about one magnetic run in fifty ended in another state."}, "notes": ["A learned potential took the relaxation's first steps, and DFT finished it. No distortion of lower symmetry was looked for, except any that an order of spins or orbitals brings, so the crystal may be unstable against one.", "The hull is built from a list of measured and predicted phases of these elements, in the same method. Most of those were relaxed by a learned potential and then loosely by DFT, which in a few left the potential's cell as it was.", "In our tests the cohesive energies of 22 transition metals missed by 0.4 eV per atom on average, and a compound carries its elements' errors in proportion.", "The states at the Fermi level are averaged over about 0.1 eV.", "Our list of phases has no other structure of this formula, so none was compared.", "r²SCAN puts the magnetic metals Cr, Fe and Co too low in energy beside many of their compounds, so one that has been made can seem unstable, most of all where that element is among its competing phases. In our tests, the formation energies of CoSb, Co₂P, Zr₂Co, HfCo₂, FeGe, FeSi and Cr₃Si lay about 0.1 to 0.2 eV per atom above measured ones, but those of Pt's alloys with Cr or Fe (CrPt₃, FePt, FePt₃ and Fe₃Pt) lay about as far below.", "r²SCAN can give a metal moments that are too large, or that the real one lacks, and can choose the wrong order."], "values": {"formation_energy_eV_per_atom": -0.29, "energy_above_hull_meV_per_atom": 19, "cohesive_energy_eV_per_atom": 5.6, "band_gap_eV": 0.0, "states_at_fermi_level_per_eV_per_atom": 0.31, "unenhanced_sommerfeld_coefficient_mJ_per_K2_per_mol_of_atoms": 0.74, "density_g_per_cm3": 10.09, "volume_Å3_per_atom": 12.9, "magnetic_order": "ferromagnetic", "kind_of_order_is_decided_in_this_method": true, "net_moment_μB_per_formula_unit": 0.86, "dimensions_of_bonding": 3, "is_polar": false, "nearest_neighbours_Å": {"Nb–Co": 2.62, "Ni–Rh": 2.62}, "neighbours": {"Nb": "4 Co at 2.62 Å, 4 Rh at 2.63 Å and 4 Ni at 2.65 Å [cuboctahedron]", "Co": "4 Nb at 2.62 Å, 4 Ni at 2.63 Å and 4 Rh at 2.65 Å [cuboctahedron]", "Ni": "4 Rh at 2.62 Å, 4 Co at 2.63 Å and 4 Nb at 2.65 Å [cuboctahedron]", "Rh": "4 Ni at 2.62 Å, 4 Nb at 2.63 Å and 4 Co at 2.65 Å [cuboctahedron]"}, "shortest_distances_of_other_pairs_Å": {"Nb–Nb": 3.67, "Co–Co": 3.67, "Ni–Ni": 3.67, "Rh–Rh": 3.67}, "lowest_mixture_of_other_formulas": [{"formula": "NbNi3", "space_group": "Pmmn", "share_of_atoms": 0.333, "formation_energy_eV_per_atom": -0.281, "structure_is_from": "the Materials Project"}, {"formula": "NbRh3", "space_group": "P6_3/mmc", "share_of_atoms": 0.333, "formation_energy_eV_per_atom": -0.582, "structure_is_from": "the Materials Project"}, {"formula": "NbCo", "space_group": "Pm-3m", "share_of_atoms": 0.167, "formation_energy_eV_per_atom": -0.127, "structure_is_from": "the Materials Project"}, {"formula": "Co", "share_of_atoms": 0.167}], "energy_above_that_mixture_meV_per_atom": 19}, "structure": {"cell": {"a": 3.669, "b": 3.73, "c": 3.77}, "sites": [["Nb", "1a", 0, 0, 0], ["Co", "1f", 0.5, 0.5, 0], ["Ni", "1g", 0, 0.5, 0.5], ["Rh", "1d", 0.5, 0, 0.5]], "relaxed_in": "r²SCAN", "before_relaxation": {"source": "a calculated one from the Alexandria database", "space_group": "Pmmm", "cell": {"a": 3.701, "b": 3.747, "c": 3.827}, "sites": [["Nb", "1a", 0, 0, 0], ["Co", "1f", 0.5, 0.5, 0], ["Ni", "1g", 0, 0.5, 0.5], ["Rh", "1d", 0.5, 0, 0.5]]}}, "notes_on_the_results": {"notes": ["The formation energy is relative to bcc Nb, ferromagnetic fcc Co (lower in r²SCAN than its usual form), ferromagnetic fcc Ni and fcc Rh."]}, "run_times": {"relaxation_and_ground_state": ["The learned potential PET-OMat, first guess at the structure, which DFT may not use (4 atoms): 10 s on 4 vCPUs (AMD EPYC).", "r²SCAN single point, 13 runs: from 7 s (4 atoms, 896 k-points, light settings) to 31 s (8 atoms, 448 k-points, spin-polarised, light settings) on 4 vCPUs (AMD EPYC), summing to 4.1 min.", "r²SCAN single point, 2 runs (spin-polarised): 16 s (16 atoms, 224 k-points, light settings) and 29 s (8 atoms, 2,028 k-points) on 16 vCPUs (AMD EPYC).", "r²SCAN relaxation, 4 runs (spin-polarised): from 12 s (4 atoms, 686 k-points, 6 steps) to 28 s (4 atoms, 4,056 k-points, 5 steps) on 16 vCPUs (AMD EPYC), summing to 74 s.", "r²SCAN single point with band energies (4 atoms, 4,056 k-points, bands at 667 k-points, spin-polarised): 19 s on 16 vCPUs (AMD EPYC).", "Together these used 54 vCPU-minutes."]}}